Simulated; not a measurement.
{"material": "amorphous Dy₀.₉Zr₀.₁O₁.₅₅ on GaN", "family": "amorphous insulators on GaN and silicon carbide", "design": {"channel": "GaN", "host": "Dy", "guest": "Zr", "share": 0.1, "nitrogen": 0}, "what": "one periodic stack of partly crystallised Dy₀.₉Zr₀.₁O₁.₅₅ and GaN(0001), with two interfaces", "formula": "Dy36Ga120Zr4H18N120O71", "method": "Quenched from the melt with the learned potential PET-MAD, and partly relaxed in r²SCAN (our DFT code) with the channel's inner planes held. The barriers use this stack's line-up, HSE06 edges for the channel, and dielectric-dependent PBE0 edges for the vibrating glass. The channel is two mirrored halves, whose backs are capped with hydrogen and face each other across a gap.", "check_against_measurements": {"summary": "Barriers for holes were compared with 18 photoemission values from three groups, mostly of simple oxides on GaN. A change of insulator within one group's values was 0.63 eV off, against 1.03 eV for predicting no change, but among the metal oxides alone it was hardly better than predicting no change. Barriers for electrons failed the same check (1.6 eV off, no better than no change), and oxynitrides, the interface's own dipole and the other properties are unchecked.", "properties": {"barrier for holes": {"bar": "missed, with an error in a change of 0.63 eV, where 0.5 was allowed and predicting no change gives 1.03", "least_change_taken_as_resolved": "0.65 eV"}}, "failed": {"barrier for electrons": "an error in a change of 1.63 eV, against a bar of 0.50 and 1.60 for predicting no change"}}, "known_limit": "Against 12 measured cases on GaN and SiC, ten of this method's conduction edges were within about 0.8 eV, as often high as low. MgO's was about 3 eV too low, and that of an oxide of Al and Ti 1.5 eV too high. So a change in the barrier for electrons between insulators was no better than predicting none. Where our DFT code holds a lanthanide's 4f shell in the core, it uses pslibrary's PAW files with an added f projector. That projector was set by agreement with VASP, so a repeat in VASP isn't wholly independent.", "caveats": ["The learned potential treated Dy as Y. DFT has Dy with its 4f shell in the core, so the edges leave out any 4f levels.", "By our own rule, a cell is partly crystallised if its cations' strongest Bragg peak is over half a perfect crystal's. Glassy ones have 0.15 to 0.4 of it, and some lie between.", "The hybrid's gaps of these glasses can miss those of real films by about 2 eV either way. Silica's is 9.9 eV against a measured 8.9 (Afanas'ev and Stesmans, 2000), and MgO's barriers on GaN are 2.3 eV for holes and 0.1 for electrons, against a measured 1.2 and 2.8 (Supardan and colleagues, 2019)."], "quench_ps": 13.8, "partly_crystallised": true, "strongest_bragg_peak_of_the_cations": 0.512, "barriers_ev": {"electrons": 1.209, "holes": 0.977}, "r2scan_gap_at_one_k_point_ev": 2.324, "largest_force_left_ev_angstrom": 0.204, "structure_from_learned_potential": {"lattice_angstrom": [[9.567, 5.524, 0.0], [-9.567, 5.524, 0.0], [0.0, 0.0, 46.074]], "sites_fractional": [["Ga", 0.0106, 0.507, 0.6104], ["Ga", 0.168, 0.8332, 0.6109], ["Ga", 0.0002, 1.0, 0.6083], ["Ga", 0.1669, 0.3328, 0.611], ["Ga", 0.3413, 0.6624, 0.6067], ["Ga", 0.3337, 0.1663, 0.6109], ["Ga", 0.5051, 0.4987, 0.6084], ["Ga", 0.6698, 0.8428, 0.6096], ["Ga", 0.4883, 0.9897, 0.6096], ["Ga", 0.6698, 0.3315, 0.6079], ["Ga", 0.8335, 0.6669, 0.6015], ["Ga", 0.8308, 0.1669, 0.613], ["N", 0.1745, 0.6708, 0.5953], ["N", 0.3283, 1.0, 0.5951], ["N", 0.168, 0.1669, 0.5959], ["N", 0.3355, 0.4924, 0.5943], ["N", 0.5026, 0.8329, 0.5938], ["N", 0.5014, 0.3301, 0.5951], ["N", 0.6689, 0.673, 0.5947], ["N", 0.8366, 0.0061, 0.5956], ["N", 0.6626, 0.1592, 0.5963], ["N", 0.8388, 0.5015, 0.5949], ["N", 0.0022, 0.8328, 0.5947], ["N", 0.9979, 0.3331, 0.5969], ["Ga", 0.1676, 0.6676, 0.5529], ["Ga", 0.3329, 0.0004, 0.553], ["Ga", 0.1678, 0.1677, 0.5533], ["Ga", 0.3329, 0.4981, 0.5524], ["Ga", 0.5005, 0.8338, 0.5522], ["Ga", 0.4994, 0.332, 0.5528], ["Ga", 0.6651, 0.6678, 0.5519], ["Ga", 0.8336, 0.0016, 0.5532], ["Ga", 0.6664, 0.1644, 0.5535], ["Ga", 0.8344, 0.4985, 0.5519], ["Ga", 0.0025, 0.8352, 0.5519], ["Ga", 0.9993, 0.3324, 0.5539], ["N", 0.0, 0.5, 0.5387], ["N", 0.1667, 0.8333, 0.5387], ["N", 0.0, 0.0, 0.5387], ["N", 0.1667, 0.3333, 0.5387], ["N", 0.3333, 0.6667, 0.5387], ["N", 0.3333, 0.1667, 0.5387], ["N", 0.5, 0.5, 0.5387], ["N", 0.6667, 0.8333, 0.5387], ["N", 0.5, 0.0, 0.5387], ["N", 0.6667, 0.3333, 0.5387], ["N", 0.8333, 0.6667, 0.5387], ["N", 0.8333, 0.1667, 0.5387], ["Ga", 0.0, 0.5, 0.4962], ["Ga", 0.1667, 0.8333, 0.4962], ["Ga", 0.0, 0.0, 0.4962], ["Ga", 0.1667, 0.3333, 0.4962], ["Ga", 0.3333, 0.6667, 0.4962], ["Ga", 0.3333, 0.1667, 0.4962], ["Ga", 0.5, 0.5, 0.4962], ["Ga", 0.6667, 0.8333, 0.4962], ["Ga", 0.5, 0.0, 0.4962], ["Ga", 0.6667, 0.3333, 0.4962], ["Ga", 0.8333, 0.6667, 0.4962], ["Ga", 0.8333, 0.1667, 0.4962], ["N", 0.1667, 0.6667, 0.4823], ["N", 0.3333, 1.0, 0.4823], ["N", 0.1667, 0.1667, 0.4823], ["N", 0.3333, 0.5, 0.4823], ["N", 0.5, 0.8333, 0.4823], ["N", 0.5, 0.3333, 0.4823], ["N", 0.6667, 0.6667, 0.4823], ["N", 0.8333, 1.0, 0.4823], ["N", 0.6667, 0.1667, 0.4823], ["N", 0.8333, 0.5, 0.4823], ["N", 0.0, 0.8333, 0.4823], ["N", 1.0, 0.3333, 0.4823], ["Ga", 0.1667, 0.6667, 0.4399], ["Ga", 0.3333, 1.0, 0.4399], ["Ga", 0.1667, 0.1667, 0.4399], ["Ga", 0.3333, 0.5, 0.4399], ["Ga", 0.5, 0.8333, 0.4399], ["Ga", 0.5, 0.3333, 0.4399], ["Ga", 0.6667, 0.6667, 0.4399], ["Ga", 0.8333, 1.0, 0.4399], ["Ga", 0.6667, 0.1667, 0.4399], ["Ga", 0.8333, 0.5, 0.4399], ["Ga", 0.0, 0.8333, 0.4399], ["Ga", 1.0, 0.3333, 0.4399], ["N", 0.0, 0.5, 0.426], ["N", 0.1667, 0.8333, 0.426], ["N", 0.0, 0.0, 0.426], ["N", 0.1667, 0.3333, 0.426], ["N", 0.3333, 0.6667, 0.426], ["N", 0.3333, 0.1667, 0.426], ["N", 0.5, 0.5, 0.426], ["N", 0.6667, 0.8333, 0.426], ["N", 0.5, 0.0, 0.426], ["N", 0.6667, 0.3333, 0.426], ["N", 0.8333, 0.6667, 0.426], ["N", 0.8333, 0.1667, 0.426], ["Ga", 0.0, 0.5, 0.3835], ["Ga", 0.1667, 0.8333, 0.3835], ["Ga", 0.0, 0.0, 0.3835], ["Ga", 0.1667, 0.3333, 0.3835], ["Ga", 0.3333, 0.6667, 0.3835], ["Ga", 0.3333, 0.1667, 0.3835], ["Ga", 0.5, 0.5, 0.3835], ["Ga", 0.6667, 0.8333, 0.3835], ["Ga", 0.5, 0.0, 0.3835], ["Ga", 0.6667, 0.3333, 0.3835], ["Ga", 0.8333, 0.6667, 0.3835], ["Ga", 0.8333, 0.1667, 0.3835], ["N", 0.1667, 0.6667, 0.3696], ["N", 0.3333, 1.0, 0.3696], ["N", 0.1667, 0.1667, 0.3696], ["N", 0.3333, 0.5, 0.3696], ["N", 0.5, 0.8333, 0.3696], ["N", 0.5, 0.3333, 0.3696], ["N", 0.6667, 0.6667, 0.3696], ["N", 0.8333, 1.0, 0.3696], ["N", 0.6667, 0.1667, 0.3696], ["N", 0.8333, 0.5, 0.3696], ["N", 0.0, 0.8333, 0.3696], ["N", 1.0, 0.3333, 0.3696], ["H", 0.3333, 1.0, 0.3475], ["H", 0.1667, 0.1667, 0.3475], ["H", 0.3333, 0.5, 0.3475], ["H", 0.5, 0.8333, 0.3475], ["H", 0.6667, 0.6667, 0.3475], ["H", 0.6667, 0.1667, 0.3475], ["H", 0.8333, 0.5, 0.3475], ["H", 0.0, 0.8333, 0.3475], ["H", 1.0, 0.3333, 0.3475], ["Ga", 0.997, 0.4972, 0.0001], ["Ga", 0.1673, 0.8336, 0.9997], ["Ga", 0.0024, 0.0033, 0.01], ["Ga", 0.1612, 0.3298, 0.0003], ["Ga", 0.3304, 0.6631, 0.9985], ["Ga", 0.3351, 0.1683, 0.9994], ["Ga", 0.5002, 0.5016, 0.0004], ["Ga", 0.6684, 0.8336, 0.9978], ["Ga", 0.4968, 0.9987, 0.9996], ["Ga", 0.6653, 0.3423, 0.0009], ["Ga", 0.8338, 0.6702, 0.9989], ["Ga", 0.8264, 0.1681, 0.0009], ["N", 0.1658, 0.6658, 0.0136], ["N", 0.3322, 0.9993, 0.0141], ["N", 0.1694, 0.1693, 0.0154], ["N", 0.3297, 0.4975, 0.0135], ["N", 0.5002, 0.8321, 0.0126], ["N", 0.4976, 0.3353, 0.0147], ["N", 0.6675, 0.6697, 0.0138], ["N", 0.8323, 0.002, 0.0139], ["N", 0.6606, 0.1695, 0.0141], ["N", 0.8343, 0.5054, 0.0139], ["N", 0.0007, 0.8342, 0.0146], ["N", 0.9957, 0.3302, 0.0147], ["Ga", 0.1671, 0.6664, 0.0559], ["Ga", 0.3335, 1.0, 0.0561], ["Ga", 0.17, 0.1698, 0.0577], ["Ga", 0.3333, 0.5003, 0.0559], ["Ga", 0.4996, 0.8328, 0.0554], ["Ga", 0.4998, 0.3337, 0.0565], ["Ga", 0.6669, 0.6671, 0.0559], ["Ga", 0.8304, 0.9998, 0.0573], ["Ga", 0.665, 0.1671, 0.0563], ["Ga", 0.8336, 0.5006, 0.0562], ["Ga", 0.0002, 0.8306, 0.0574], ["Ga", 0.9997, 0.3332, 0.0565], ["N", 0.0, 0.5, 0.0703], ["N", 0.1667, 0.8333, 0.0703], ["N", 0.0, 0.0, 0.0703], ["N", 0.1667, 0.3333, 0.0703], ["N", 0.3333, 0.6667, 0.0703], ["N", 0.3333, 0.1667, 0.0703], ["N", 0.5, 0.5, 0.0703], ["N", 0.6667, 0.8333, 0.0703], ["N", 0.5, 0.0, 0.0703], ["N", 0.6667, 0.3333, 0.0703], ["N", 0.8333, 0.6667, 0.0703], ["N", 0.8333, 0.1667, 0.0703], ["Ga", 0.0, 0.5, 0.1127], ["Ga", 0.1667, 0.8333, 0.1127], ["Ga", 0.0, 0.0, 0.1127], ["Ga", 0.1667, 0.3333, 0.1127], ["Ga", 0.3333, 0.6667, 0.1127], ["Ga", 0.3333, 0.1667, 0.1127], ["Ga", 0.5, 0.5, 0.1127], ["Ga", 0.6667, 0.8333, 0.1127], ["Ga", 0.5, 0.0, 0.1127], ["Ga", 0.6667, 0.3333, 0.1127], ["Ga", 0.8333, 0.6667, 0.1127], ["Ga", 0.8333, 0.1667, 0.1127], ["N", 0.1667, 0.6667, 0.1266], ["N", 0.3333, 1.0, 0.1266], ["N", 0.1667, 0.1667, 0.1266], ["N", 0.3333, 0.5, 0.1266], ["N", 0.5, 0.8333, 0.1266], ["N", 0.5, 0.3333, 0.1266], ["N", 0.6667, 0.6667, 0.1266], ["N", 0.8333, 1.0, 0.1266], ["N", 0.6667, 0.1667, 0.1266], ["N", 0.8333, 0.5, 0.1266], ["N", 0.0, 0.8333, 0.1266], ["N", 1.0, 0.3333, 0.1266], ["Ga", 0.1667, 0.6667, 0.1691], ["Ga", 0.3333, 1.0, 0.1691], ["Ga", 0.1667, 0.1667, 0.1691], ["Ga", 0.3333, 0.5, 0.1691], ["Ga", 0.5, 0.8333, 0.1691], ["Ga", 0.5, 0.3333, 0.1691], ["Ga", 0.6667, 0.6667, 0.1691], ["Ga", 0.8333, 1.0, 0.1691], ["Ga", 0.6667, 0.1667, 0.1691], ["Ga", 0.8333, 0.5, 0.1691], ["Ga", 0.0, 0.8333, 0.1691], ["Ga", 1.0, 0.3333, 0.1691], ["N", 0.0, 0.5, 0.183], ["N", 0.1667, 0.8333, 0.183], ["N", 0.0, 0.0, 0.183], ["N", 0.1667, 0.3333, 0.183], ["N", 0.3333, 0.6667, 0.183], ["N", 0.3333, 0.1667, 0.183], ["N", 0.5, 0.5, 0.183], ["N", 0.6667, 0.8333, 0.183], ["N", 0.5, 0.0, 0.183], ["N", 0.6667, 0.3333, 0.183], ["N", 0.8333, 0.6667, 0.183], ["N", 0.8333, 0.1667, 0.183], ["Ga", 0.0, 0.5, 0.2255], ["Ga", 0.1667, 0.8333, 0.2255], ["Ga", 0.0, 0.0, 0.2255], ["Ga", 0.1667, 0.3333, 0.2255], ["Ga", 0.3333, 0.6667, 0.2255], ["Ga", 0.3333, 0.1667, 0.2255], ["Ga", 0.5, 0.5, 0.2255], ["Ga", 0.6667, 0.8333, 0.2255], ["Ga", 0.5, 0.0, 0.2255], ["Ga", 0.6667, 0.3333, 0.2255], ["Ga", 0.8333, 0.6667, 0.2255], ["Ga", 0.8333, 0.1667, 0.2255], ["N", 0.1667, 0.6667, 0.2394], ["N", 0.3333, 1.0, 0.2394], ["N", 0.1667, 0.1667, 0.2394], ["N", 0.3333, 0.5, 0.2394], ["N", 0.5, 0.8333, 0.2394], ["N", 0.5, 0.3333, 0.2394], ["N", 0.6667, 0.6667, 0.2394], ["N", 0.8333, 1.0, 0.2394], ["N", 0.6667, 0.1667, 0.2394], ["N", 0.8333, 0.5, 0.2394], ["N", 0.0, 0.8333, 0.2394], ["N", 1.0, 0.3333, 0.2394], ["H", 0.3333, 1.0, 0.2615], ["H", 0.1667, 0.1667, 0.2615], ["H", 0.3333, 0.5, 0.2615], ["H", 0.5, 0.8333, 0.2615], ["H", 0.6667, 0.6667, 0.2615], ["H", 0.6667, 0.1667, 0.2615], ["H", 0.8333, 0.5, 0.2615], ["H", 0.0, 0.8333, 0.2615], ["H", 1.0, 0.3333, 0.2615], ["O", 0.5836, 0.3398, 0.759], ["O", 0.9052, 0.4435, 0.7744], ["Dy", 0.4366, 0.5278, 0.8638], ["Dy", 0.607, 0.8244, 0.7352], ["O", 0.5959, 0.6908, 0.8368], ["Dy", 0.0592, 0.8254, 0.8709], ["O", 0.6944, 0.8579, 0.9582], ["Dy", 0.6537, 0.65, 0.7917], ["O", 0.4409, 0.4735, 0.7921], ["O", 0.2161, 0.3798, 0.8525], ["O", 0.4154, 0.9289, 0.818], ["Dy", 0.528, 0.3308, 0.6731], ["O", 0.1523, 0.6877, 0.7703], ["O", 0.3617, 0.6395, 0.6456], ["O", 0.4645, 0.8034, 0.6988], ["O", 0.6614, 0.363, 0.9603], ["O", 0.407, 0.4179, 0.6982], ["O", 0.6925, 0.3383, 0.647], ["O", 0.4999, 0.6327, 0.9062], ["Dy", 0.7724, 0.1588, 0.8727], ["O", 0.4797, 0.7784, 0.7755], ["O", 0.3132, 0.8181, 0.9098], ["O", 0.6316, 0.4654, 0.884], ["O", 0.6982, 0.1759, 0.7851], ["O", 0.4167, 0.2557, 0.8279], ["Dy", 0.15, 0.9919, 0.6747], ["O", 0.1523, 0.4596, 0.7973], ["Dy", 0.4321, 0.4001, 0.7473], ["Dy", 0.7205, 0.8327, 0.8697], ["Dy", 0.9083, 0.9038, 0.9374], ["O", 0.9259, 0.3535, 0.8493], ["O", 0.8, 0.765, 0.9059], ["O", 0.794, 0.294, 0.9099], ["Dy", 0.1017, 0.484, 0.7463], ["O", 0.0383, 0.533, 0.6499], ["O", 0.006, 0.1668, 0.7865], ["O", 0.149, 0.8248, 0.6512], ["Dy", 0.5369, 0.6666, 0.672], ["Dy", 0.8151, 0.4843, 0.8606], ["O", 0.609, 0.9417, 0.8898], ["O", 0.1992, 0.5382, 0.7023], ["Zr", 0.2036, 0.3608, 0.6917], ["Dy", 0.672, 0.5646, 0.929], ["O", 0.763, 0.5296, 0.8169], ["Dy", 0.2546, 0.7135, 0.6703], ["Dy", 0.1313, 0.1746, 0.8783], ["O", 0.4318, 0.9366, 0.6473], ["O", 0.0582, 0.6525, 0.8343], ["Dy", 0.2925, 0.0042, 0.9313], ["Dy", 0.4718, 0.2426, 0.8735], ["Dy", 0.2725, 0.0315, 0.8124], ["Dy", 0.3237, 0.4482, 0.9343], ["Dy", 0.9348, 0.9657, 0.8116], ["Zr", 0.6449, 0.199, 0.9401], ["Dy", 0.4098, 0.8926, 0.8673], ["Dy", 0.8707, 0.3853, 0.6752], ["Dy", 0.2344, 0.3093, 0.8063], ["O", 0.8498, 0.6824, 0.7658], ["Dy", 0.1269, 0.5208, 0.8641], ["O", 0.0864, 0.1444, 0.6992], ["Dy", 0.0798, 0.1081, 0.7464], ["O", 0.065, 0.8699, 0.8], ["O", 0.8444, 0.7024, 0.9598], ["O", 0.1991, 0.3426, 0.741], ["O", 0.7325, 0.7821, 0.6997], ["O", 0.9355, 0.1288, 0.9002], ["O", 0.338, 0.1668, 0.6519], ["O", 0.7807, 0.0249, 0.8367], ["O", 0.3273, 0.6514, 0.9581], ["O", 0.4979, 0.0009, 0.9589], ["O", 0.1549, 0.4727, 0.9098], ["Dy", 0.6106, 0.3159, 0.8038], ["O", 0.3246, 0.1608, 0.9609], ["O", 0.3399, 0.6771, 0.8521], ["O", 0.991, 0.9762, 0.6477], ["O", 0.6077, 0.6208, 0.743], ["O", 0.1563, 0.8281, 0.9602], ["O", 0.9946, 0.4778, 0.9611], ["O", 0.001, 0.6202, 0.8919], ["O", 0.1418, 0.3016, 0.9609], ["O", 0.2816, 0.9945, 0.8626], ["O", 0.6725, 0.8653, 0.6495], ["O", 0.8969, 0.8359, 0.8498], ["Zr", 0.9804, 0.6544, 0.7922], ["O", 0.8161, 0.1619, 0.6547], ["Dy", 0.7282, 0.2842, 0.7391], ["Dy", 0.3001, 0.6916, 0.8025], ["O", 0.6531, 0.2519, 0.8504], ["O", 0.7555, 0.8828, 0.78], ["O", 0.1635, 0.3299, 0.6505], ["O", 0.7349, 0.0304, 0.7155], ["O", 0.9287, 0.3431, 0.7183], ["Dy", 0.9248, 0.2979, 0.8034], ["Dy", 0.5066, 0.8178, 0.9321], ["Dy", 0.5914, 0.0248, 0.6788], ["O", 0.2616, 0.1624, 0.7729], ["O", 0.5565, 0.5126, 0.6467], ["O", 0.7895, 0.5082, 0.7051], ["O", 0.0985, 0.9785, 0.9083], ["O", 0.7947, 0.1658, 0.9616], ["Dy", 0.8602, 0.0024, 0.6795], ["O", 0.3374, 0.317, 0.8973], ["Zr", 0.8219, 0.6881, 0.7226], ["O", 0.499, 0.1263, 0.9082], ["Dy", 0.1294, 0.6482, 0.933], ["Dy", 0.9751, 0.2987, 0.934], ["Dy", 0.6244, 0.9656, 0.8004], ["O", 0.1304, 0.1076, 0.8344], ["O", 0.0092, 0.874, 0.715], ["O", 0.5069, 0.5118, 0.9608], ["O", 0.5902, 0.2003, 0.7008]]}, "structure_after_r2scan": {"lattice_angstrom": [[9.567, 5.524, 0.0], [-9.567, 5.524, 0.0], [0.0, 0.0, 46.074]], "sites_fractional": [["Ga", 0.0118, 0.5083, 0.6108], ["Ga", 0.1694, 0.835, 0.6112], ["Ga", 0.001, 0.0014, 0.6085], ["Ga", 0.1697, 0.3352, 0.6112], ["Ga", 0.3432, 0.6646, 0.6073], ["Ga", 0.3354, 0.1681, 0.6106], ["Ga", 0.5064, 0.5017, 0.6083], ["Ga", 0.6715, 0.8448, 0.6096], ["Ga", 0.4897, 0.9916, 0.6092], ["Ga", 0.672, 0.3339, 0.6076], ["Ga", 0.834, 0.6676, 0.6022], ["Ga", 0.8326, 0.1692, 0.6132], ["N", 0.1762, 0.6725, 0.5956], ["N", 0.3295, 0.0014, 0.595], ["N", 0.1692, 0.1683, 0.596], ["N", 0.3369, 0.4953, 0.5943], ["N", 0.5041, 0.8346, 0.5939], ["N", 0.5031, 0.3326, 0.5951], ["N", 0.6706, 0.6753, 0.5946], ["N", 0.8382, 0.0081, 0.5956], ["N", 0.6644, 0.1611, 0.5963], ["N", 0.841, 0.5035, 0.5948], ["N", 0.003, 0.8342, 0.5951], ["N", 0.0002, 0.3347, 0.5972], ["Ga", 0.168, 0.6679, 0.5532], ["Ga", 0.3328, 0.0005, 0.5531], ["Ga", 0.1679, 0.1679, 0.5535], ["Ga", 0.333, 0.4985, 0.5526], ["Ga", 0.5006, 0.8338, 0.5524], ["Ga", 0.4994, 0.3323, 0.5529], ["Ga", 0.6655, 0.6682, 0.552], ["Ga", 0.8338, 0.0019, 0.5533], ["Ga", 0.6666, 0.1645, 0.5536], ["Ga", 0.8348, 0.4991, 0.552], ["Ga", 0.0026, 0.8352, 0.5522], ["Ga", 0.9996, 0.3327, 0.5541], ["N", 0.0, 0.5, 0.5387], ["N", 0.1667, 0.8333, 0.5387], ["N", 0.0, 0.0, 0.5387], ["N", 0.1667, 0.3333, 0.5387], ["N", 0.3333, 0.6667, 0.5387], ["N", 0.3333, 0.1667, 0.5387], ["N", 0.5, 0.5, 0.5387], ["N", 0.6667, 0.8333, 0.5387], ["N", 0.5, 0.0, 0.5387], ["N", 0.6667, 0.3333, 0.5387], ["N", 0.8333, 0.6667, 0.5387], ["N", 0.8333, 0.1667, 0.5387], ["Ga", 0.0, 0.5, 0.4962], ["Ga", 0.1667, 0.8333, 0.4962], ["Ga", 0.0, 0.0, 0.4962], ["Ga", 0.1667, 0.3333, 0.4962], ["Ga", 0.3333, 0.6667, 0.4962], ["Ga", 0.3333, 0.1667, 0.4962], ["Ga", 0.5, 0.5, 0.4962], ["Ga", 0.6667, 0.8333, 0.4962], ["Ga", 0.5, 0.0, 0.4962], ["Ga", 0.6667, 0.3333, 0.4962], ["Ga", 0.8333, 0.6667, 0.4962], ["Ga", 0.8333, 0.1667, 0.4962], ["N", 0.1667, 0.6667, 0.4823], ["N", 0.3333, 1.0, 0.4823], ["N", 0.1667, 0.1667, 0.4823], ["N", 0.3333, 0.5, 0.4823], ["N", 0.5, 0.8333, 0.4823], ["N", 0.5, 0.3333, 0.4823], ["N", 0.6667, 0.6667, 0.4823], ["N", 0.8333, 1.0, 0.4823], ["N", 0.6667, 0.1667, 0.4823], ["N", 0.8333, 0.5, 0.4823], ["N", 0.0, 0.8333, 0.4823], ["N", 1.0, 0.3333, 0.4823], ["Ga", 0.1667, 0.6667, 0.4399], ["Ga", 0.3333, 1.0, 0.4399], ["Ga", 0.1667, 0.1667, 0.4399], ["Ga", 0.3333, 0.5, 0.4399], ["Ga", 0.5, 0.8333, 0.4399], ["Ga", 0.5, 0.3333, 0.4399], ["Ga", 0.6667, 0.6667, 0.4399], ["Ga", 0.8333, 1.0, 0.4399], ["Ga", 0.6667, 0.1667, 0.4399], ["Ga", 0.8333, 0.5, 0.4399], ["Ga", 0.0, 0.8333, 0.4399], ["Ga", 1.0, 0.3333, 0.4399], ["N", 0.0, 0.5, 0.426], ["N", 0.1667, 0.8333, 0.426], ["N", 0.0, 0.0, 0.426], ["N", 0.1667, 0.3333, 0.426], ["N", 0.3333, 0.6667, 0.426], ["N", 0.3333, 0.1667, 0.426], ["N", 0.5, 0.5, 0.426], ["N", 0.6667, 0.8333, 0.426], ["N", 0.5, 0.0, 0.426], ["N", 0.6667, 0.3333, 0.426], ["N", 0.8333, 0.6667, 0.426], ["N", 0.8333, 0.1667, 0.426], ["Ga", 0.0, 0.5, 0.3835], ["Ga", 0.1667, 0.8333, 0.3835], ["Ga", 0.0, 0.0, 0.3835], ["Ga", 0.1667, 0.3333, 0.3835], ["Ga", 0.3333, 0.6667, 0.3835], ["Ga", 0.3333, 0.1667, 0.3835], ["Ga", 0.5, 0.5, 0.3835], ["Ga", 0.6667, 0.8333, 0.3835], ["Ga", 0.5, 0.0, 0.3835], ["Ga", 0.6667, 0.3333, 0.3835], ["Ga", 0.8333, 0.6667, 0.3835], ["Ga", 0.8333, 0.1667, 0.3835], ["N", 0.1667, 0.6667, 0.3696], ["N", 0.3333, 1.0, 0.3696], ["N", 0.1667, 0.1667, 0.3696], ["N", 0.3333, 0.5, 0.3696], ["N", 0.5, 0.8333, 0.3696], ["N", 0.5, 0.3333, 0.3696], ["N", 0.6667, 0.6667, 0.3696], ["N", 0.8333, 1.0, 0.3696], ["N", 0.6667, 0.1667, 0.3696], ["N", 0.8333, 0.5, 0.3696], ["N", 0.0, 0.8333, 0.3696], ["N", 1.0, 0.3333, 0.3696], ["H", 0.3333, 1.0, 0.3475], ["H", 0.1667, 0.1667, 0.3475], ["H", 0.3333, 0.5, 0.3475], ["H", 0.5, 0.8333, 0.3475], ["H", 0.6667, 0.6667, 0.3475], ["H", 0.6667, 0.1667, 0.3475], ["H", 0.8333, 0.5, 0.3475], ["H", 0.0, 0.8333, 0.3475], ["H", 1.0, 0.3333, 0.3475], ["Ga", 0.9959, 0.4948, 0.9991], ["Ga", 0.1634, 0.8322, 0.9981], ["Ga", 0.0003, 0.0032, 0.0097], ["Ga", 0.161, 0.3287, 0.9998], ["Ga", 0.3294, 0.6621, 0.9981], ["Ga", 0.3335, 0.1659, 0.9986], ["Ga", 0.4962, 0.4985, 0.9999], ["Ga", 0.6699, 0.8308, 0.9971], ["Ga", 0.4958, 0.9958, 0.9988], ["Ga", 0.662, 0.3375, 0.0], ["Ga", 0.8283, 0.6605, 0.9998], ["Ga", 0.8255, 0.1663, 0.0001], ["N", 0.1638, 0.6657, 0.0127], ["N", 0.3299, 0.9958, 0.0132], ["N", 0.1689, 0.1676, 0.0151], ["N", 0.3278, 0.4967, 0.0135], ["N", 0.501, 0.8304, 0.012], ["N", 0.4959, 0.3329, 0.0143], ["N", 0.6648, 0.6654, 0.0138], ["N", 0.8301, 0.0006, 0.0138], ["N", 0.6592, 0.1666, 0.0136], ["N", 0.832, 0.498, 0.0141], ["N", 0.9965, 0.8319, 0.0137], ["N", 0.995, 0.3284, 0.0142], ["Ga", 0.1667, 0.6664, 0.0553], ["Ga", 0.3332, 0.9994, 0.0555], ["Ga", 0.1702, 0.1699, 0.0574], ["Ga", 0.3329, 0.5002, 0.0558], ["Ga", 0.4998, 0.8326, 0.055], ["Ga", 0.4997, 0.3335, 0.0562], ["Ga", 0.6661, 0.6666, 0.0558], ["Ga", 0.8298, 0.9999, 0.057], ["Ga", 0.6648, 0.1668, 0.0559], ["Ga", 0.8333, 0.4991, 0.0562], ["Ga", 0.9999, 0.8305, 0.057], ["Ga", 0.9995, 0.3331, 0.0561], ["N", 0.0, 0.5, 0.0703], ["N", 0.1667, 0.8333, 0.0703], ["N", 0.0, 0.0, 0.0703], ["N", 0.1667, 0.3333, 0.0703], ["N", 0.3333, 0.6667, 0.0703], ["N", 0.3333, 0.1667, 0.0703], ["N", 0.5, 0.5, 0.0703], ["N", 0.6667, 0.8333, 0.0703], ["N", 0.5, 0.0, 0.0703], ["N", 0.6667, 0.3333, 0.0703], ["N", 0.8333, 0.6667, 0.0703], ["N", 0.8333, 0.1667, 0.0703], ["Ga", 0.0, 0.5, 0.1127], ["Ga", 0.1667, 0.8333, 0.1127], ["Ga", 0.0, 0.0, 0.1127], ["Ga", 0.1667, 0.3333, 0.1127], ["Ga", 0.3333, 0.6667, 0.1127], ["Ga", 0.3333, 0.1667, 0.1127], ["Ga", 0.5, 0.5, 0.1127], ["Ga", 0.6667, 0.8333, 0.1127], ["Ga", 0.5, 0.0, 0.1127], ["Ga", 0.6667, 0.3333, 0.1127], ["Ga", 0.8333, 0.6667, 0.1127], ["Ga", 0.8333, 0.1667, 0.1127], ["N", 0.1667, 0.6667, 0.1266], ["N", 0.3333, 1.0, 0.1266], ["N", 0.1667, 0.1667, 0.1266], ["N", 0.3333, 0.5, 0.1266], ["N", 0.5, 0.8333, 0.1266], ["N", 0.5, 0.3333, 0.1266], ["N", 0.6667, 0.6667, 0.1266], ["N", 0.8333, 1.0, 0.1266], ["N", 0.6667, 0.1667, 0.1266], ["N", 0.8333, 0.5, 0.1266], ["N", 0.0, 0.8333, 0.1266], ["N", 1.0, 0.3333, 0.1266], ["Ga", 0.1667, 0.6667, 0.1691], ["Ga", 0.3333, 1.0, 0.1691], ["Ga", 0.1667, 0.1667, 0.1691], ["Ga", 0.3333, 0.5, 0.1691], ["Ga", 0.5, 0.8333, 0.1691], ["Ga", 0.5, 0.3333, 0.1691], ["Ga", 0.6667, 0.6667, 0.1691], ["Ga", 0.8333, 1.0, 0.1691], ["Ga", 0.6667, 0.1667, 0.1691], ["Ga", 0.8333, 0.5, 0.1691], ["Ga", 0.0, 0.8333, 0.1691], ["Ga", 1.0, 0.3333, 0.1691], ["N", 0.0, 0.5, 0.183], ["N", 0.1667, 0.8333, 0.183], ["N", 0.0, 0.0, 0.183], ["N", 0.1667, 0.3333, 0.183], ["N", 0.3333, 0.6667, 0.183], ["N", 0.3333, 0.1667, 0.183], ["N", 0.5, 0.5, 0.183], ["N", 0.6667, 0.8333, 0.183], ["N", 0.5, 0.0, 0.183], ["N", 0.6667, 0.3333, 0.183], ["N", 0.8333, 0.6667, 0.183], ["N", 0.8333, 0.1667, 0.183], ["Ga", 0.0, 0.5, 0.2255], ["Ga", 0.1667, 0.8333, 0.2255], ["Ga", 0.0, 0.0, 0.2255], ["Ga", 0.1667, 0.3333, 0.2255], ["Ga", 0.3333, 0.6667, 0.2255], ["Ga", 0.3333, 0.1667, 0.2255], ["Ga", 0.5, 0.5, 0.2255], ["Ga", 0.6667, 0.8333, 0.2255], ["Ga", 0.5, 0.0, 0.2255], ["Ga", 0.6667, 0.3333, 0.2255], ["Ga", 0.8333, 0.6667, 0.2255], ["Ga", 0.8333, 0.1667, 0.2255], ["N", 0.1667, 0.6667, 0.2394], ["N", 0.3333, 1.0, 0.2394], ["N", 0.1667, 0.1667, 0.2394], ["N", 0.3333, 0.5, 0.2394], ["N", 0.5, 0.8333, 0.2394], ["N", 0.5, 0.3333, 0.2394], ["N", 0.6667, 0.6667, 0.2394], ["N", 0.8333, 1.0, 0.2394], ["N", 0.6667, 0.1667, 0.2394], ["N", 0.8333, 0.5, 0.2394], ["N", 0.0, 0.8333, 0.2394], ["N", 1.0, 0.3333, 0.2394], ["H", 0.3333, 1.0, 0.2615], ["H", 0.1667, 0.1667, 0.2615], ["H", 0.3333, 0.5, 0.2615], ["H", 0.5, 0.8333, 0.2615], ["H", 0.6667, 0.6667, 0.2615], ["H", 0.6667, 0.1667, 0.2615], ["H", 0.8333, 0.5, 0.2615], ["H", 0.0, 0.8333, 0.2615], ["H", 1.0, 0.3333, 0.2615], ["O", 0.5964, 0.3304, 0.758], ["O", 0.9002, 0.4283, 0.7788], ["Dy", 0.4636, 0.5411, 0.8613], ["Dy", 0.6088, 0.8287, 0.7366], ["O", 0.6391, 0.7155, 0.8371], ["Dy", 0.0723, 0.8151, 0.8635], ["O", 0.7025, 0.8434, 0.9575], ["Dy", 0.6721, 0.6552, 0.7916], ["O", 0.4633, 0.4746, 0.7925], ["O", 0.2458, 0.3836, 0.852], ["O", 0.4177, 0.9226, 0.8183], ["Dy", 0.5301, 0.3365, 0.6723], ["O", 0.1499, 0.6791, 0.7699], ["O", 0.3689, 0.6474, 0.6461], ["O", 0.4696, 0.8081, 0.6985], ["O", 0.6518, 0.3495, 0.9594], ["O", 0.4195, 0.429, 0.6984], ["O", 0.6969, 0.3462, 0.6465], ["O", 0.5021, 0.6203, 0.9061], ["Dy", 0.7789, 0.1556, 0.8729], ["O", 0.481, 0.7729, 0.776], ["O", 0.3212, 0.8157, 0.9096], ["O", 0.6225, 0.4542, 0.8831], ["O", 0.6993, 0.1585, 0.7864], ["O", 0.4364, 0.247, 0.8242], ["Dy", 0.153, 0.9993, 0.6748], ["O", 0.1567, 0.452, 0.7975], ["Dy", 0.4509, 0.4005, 0.7475], ["Dy", 0.7444, 0.8423, 0.8742], ["Dy", 0.9326, 0.8642, 0.9398], ["O", 0.9372, 0.3526, 0.8505], ["O", 0.8059, 0.7429, 0.9066], ["O", 0.7983, 0.3007, 0.9088], ["Dy", 0.1021, 0.4777, 0.7479], ["O", 0.0405, 0.5359, 0.65], ["O", 0.0159, 0.1626, 0.7849], ["O", 0.1539, 0.8319, 0.6514], ["Dy", 0.5457, 0.6743, 0.6729], ["Dy", 0.8158, 0.4652, 0.8658], ["O", 0.6173, 0.9366, 0.8896], ["O", 0.1974, 0.5396, 0.7028], ["Zr", 0.2149, 0.371, 0.692], ["Dy", 0.6603, 0.5474, 0.9292], ["O", 0.7863, 0.5374, 0.821], ["Dy", 0.2584, 0.7168, 0.6712], ["Dy", 0.1201, 0.1357, 0.8766], ["O", 0.4351, 0.9401, 0.647], ["O", 0.1008, 0.6544, 0.8325], ["Dy", 0.2974, 0.0053, 0.929], ["Dy", 0.4679, 0.232, 0.8709], ["Dy", 0.2838, 0.0322, 0.8102], ["Dy", 0.3177, 0.4201, 0.9312], ["Dy", 0.9436, 0.9698, 0.8123], ["Zr", 0.6455, 0.1919, 0.9389], ["Dy", 0.4183, 0.8909, 0.8678], ["Dy", 0.8691, 0.4032, 0.6772], ["Dy", 0.2493, 0.3134, 0.8054], ["O", 0.8678, 0.6869, 0.7667], ["Dy", 0.145, 0.5129, 0.8635], ["O", 0.0888, 0.1562, 0.6978], ["Dy", 0.0913, 0.1126, 0.7453], ["O", 0.0603, 0.8502, 0.8108], ["O", 0.8343, 0.6629, 0.9603], ["O", 0.2129, 0.3476, 0.7407], ["O", 0.7408, 0.8014, 0.701], ["O", 0.9431, 0.1357, 0.8981], ["O", 0.3415, 0.1703, 0.6516], ["O", 0.8054, 0.0476, 0.8345], ["O", 0.3263, 0.6555, 0.958], ["O", 0.4982, 0.9956, 0.958], ["O", 0.1613, 0.4708, 0.9101], ["Dy", 0.6394, 0.3211, 0.8032], ["O", 0.324, 0.1563, 0.9601], ["O", 0.3637, 0.6779, 0.8518], ["O", 0.9926, 0.9829, 0.6481], ["O", 0.622, 0.6265, 0.7428], ["O", 0.1387, 0.8297, 0.958], ["O", 0.9964, 0.4758, 0.9601], ["O", 0.0142, 0.6181, 0.8896], ["O", 0.1416, 0.2977, 0.9607], ["O", 0.287, 0.9939, 0.8616], ["O", 0.6782, 0.8698, 0.6495], ["O", 0.9461, 0.9123, 0.858], ["Zr", 0.9818, 0.6392, 0.7945], ["O", 0.8167, 0.1638, 0.6547], ["Dy", 0.7228, 0.2398, 0.7398], ["Dy", 0.2979, 0.6885, 0.8034], ["O", 0.6612, 0.2466, 0.8503], ["O", 0.7614, 0.882, 0.7798], ["O", 0.1793, 0.3414, 0.6505], ["O", 0.7277, 0.0438, 0.7182], ["O", 0.9243, 0.352, 0.7197], ["Dy", 0.9278, 0.2801, 0.8057], ["Dy", 0.5092, 0.8056, 0.9325], ["Dy", 0.5965, 0.0301, 0.6779], ["O", 0.2714, 0.1569, 0.7703], ["O", 0.5605, 0.5197, 0.6462], ["O", 0.8071, 0.5479, 0.6995], ["O", 0.1017, 0.9586, 0.9072], ["O", 0.7951, 0.1628, 0.9605], ["Dy", 0.8663, 0.0144, 0.6804], ["O", 0.3236, 0.274, 0.899], ["Zr", 0.8323, 0.7047, 0.7234], ["O", 0.5064, 0.1172, 0.9054], ["Dy", 0.1343, 0.6455, 0.9317], ["Dy", 0.978, 0.2953, 0.9331], ["Dy", 0.6256, 0.9525, 0.8033], ["O", 0.1525, 0.1178, 0.8298], ["O", 0.0177, 0.8968, 0.7163], ["O", 0.495, 0.5017, 0.9604], ["O", 0.6045, 0.2125, 0.6988]]}, "definitions": "The barrier for holes is the channel's valence edge less the insulator's, and that for electrons is the insulator's conduction edge less the channel's. By our own rule, the glass's valence edge passes over one filled level for every 20 anions, which in oxides usually puts it 0.2 to 0.7 eV under the highest, and with nitrogen can put it further. Its conduction edge passes over up to as many empty levels that are spread over fewer than ten atoms.", "run_times": ["r²SCAN and HSE06 on the channel's crystal in our DFT code (4 atoms): 11 s on 16 vCPUs (Intel Xeon).", "melt, quench and vibrations of the glass with PET-MAD, 6 runs (97 atoms): 783 to 2,592 s each on 4 vCPUs (AMD EPYC, Intel Xeon).", "r²SCAN relaxation of the glass in our DFT code, 6 runs (97 atoms): 137 to 662 s each on 16 vCPUs (AMD EPYC, Intel Xeon).", "levels of the glass in our DFT code, once with HSE06 and twice with dielectric-dependent PBE0, 6 runs (97 atoms): 318 to 1,573 s each on 16 vCPUs (Intel Xeon).", "melt and quench of the insulator on the channel with PET-MAD, 10 runs (279 atoms): 537 to 4,235 s each on 16 vCPUs (AMD EPYC, Intel Xeon).", "r²SCAN relaxation of the stack in our DFT code, 10 runs (369 atoms): 429 to 1,408 s each on 16 vCPUs (Intel Xeon)."]}